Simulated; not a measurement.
{"formula": "Sr2ScGaO5", "space_group": "Ima2", "property": "spin–orbit splittings at the band edges", "method": {"name": "r²SCAN with spin–orbit coupling", "program": "dft", "known_error": "In our tests on 11 semiconductors with no atom heavier than tellurium, r²SCAN's split-off energies were typically 5% under the measured ones (in Carrier and Wei, arXiv:cond-mat/0403409), while its gaps are usually too narrow, and its spin splittings have had only one test against measurement (Sakano et al., arXiv:1205.3005)."}, "notes": ["The bands, and so the gap, were made self-consistent with spin–orbit coupling, with no atom moved.", "Coordinates of k are in the reciprocal axes of the conventional cell.", "The remaining notes are on the crystal's structure and ground state.", "The gap in r²SCAN is typically 20 to 30% too narrow, by our tests."], "structure": {"cell": {"a": 15.11, "b": 5.925, "c": 5.697}, "sites": [["Sr", "8c", 0.1116, 0.0205, 0], ["Sc", "4a", 0, 0, 0.4937], ["Ga", "4b", 0.25, 0.5722, 0.0237], ["O", "4b", 0.25, 0.6593, 0.3445], ["O", "8c", 0.012, 0.7465, 0.2458], ["O", "8c", 0.1441, 0.0663, 0.472]], "relaxed_in": "r²SCAN", "starting_structure": "a calculated one from the Materials Project"}, "values": {"r²SCAN_gap_without_the_coupling_eV": 3.44, "r²SCAN_gap_with_the_coupling_eV": 3.44, "valence_top_at": "near k = (0.99, 0, 0)", "conduction_bottom_at": "Γ", "valence_spin_splitting_meV": 0, "valence_spin_splitting_coefficient_α_eV_Å": "under 0.05", "conduction_spin_splitting_meV": 0, "conduction_spin_splitting_coefficient_α_eV_Å": "under 0.05"}, "ground_state": {"method": "r²SCAN", "program": "dft", "energy_above_hull_meV_per_atom": 0, "magnetic_order": "none"}, "notes_on_the_results": {"notes": ["Without the coupling, the valence edge at the zone-boundary point k = (1, 0, 0) has three levels within 296 meV. With it, the second pair of levels there lies 94 meV lower than the first, and the third 298 meV lower. The closest fit to one threefold level has a split-off energy of 29 meV. That doesn't count as a value, since unrelated levels can fit so small an energy by chance.", "Without the coupling, the conduction edge isn't a threefold level that lies clear of the other bands, so it gets no split-off energy.", "Spins at the valence edge: the band's two branches lie within 1 meV of each other. Near the zone-boundary point k = (1, 0, 0) they have no splitting that is linear in k, or one with a coefficient under 0.05 eV Å.", "Spins at the conduction edge: the band's two branches lie within 1 meV of each other. Near Γ they have no splitting that is linear in k, or one with a coefficient under 0.05 eV Å."]}, "run_times": {"this_property": ["r²SCAN+SOC single point with band energies (18 atoms, 32 k-points, with a search for the band edges): 5.3 min on 16 vCPUs (AMD EPYC)."]}}